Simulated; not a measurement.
{"formula": "KMo(SO4)2", "space_group": "P-3", "property": "Bader charges", "method": {"name": "r²SCAN+U (U = 2.7 eV on Mo), with Bader's analysis of the density", "program": "our DFT code", "known_error": "In our tests on over 100 crystals, our DFT code's and VASP's mean charges of an element differed by 0.01 e in the median, and by about 0.3 e at most, in perchlorates, where our DFT code's match a calculation with all the electrons."}, "notes": ["A Bader charge is not an oxidation state: in a salt it's usually smaller, and in an alloy it also counts how the atoms share the space.", "Our own script averages the atoms' charges, and gives any maximum of the density on a bond between two like atoms of a non-metal or metalloid to those atoms.", "The remaining notes are on the crystal's structure and ground state.", "The gap in r²SCAN+U may be too narrow, but a U on Mo or W can also open a gap in a crystal that is really a metal.", "r²SCAN+U can choose the wrong magnetic order, or give one to a crystal that really has none."], "caution": "The crystal's structure or ground state is in some doubt; see the notes after the results.", "structure": {"cell": {"a": 4.876, "c": 8.154}, "sites": [["K", "1a", 0, 0, 0], ["Mo", "1b", 0, 0, 0.5], ["S", "2d", "1/3", "2/3", 0.2771], ["O", "2d", "1/3", "2/3", 0.0995], ["O", "6g", 0.0603, 0.3672, 0.3395]], "relaxed_in": "r²SCAN+U (U = 2.7 eV on Mo)", "starting_structure": "a calculated one from the Alexandria database"}, "values": {"mean_charges_e": {"K": 0.91, "Mo": 2.14, "S": 4.1, "O": -1.41}, "mean_basin_volumes_Å3": {"K": 20.6, "Mo": 12.6, "S": 3.5, "O": 15.7}}, "ground_state": {"method": "r²SCAN+U", "program": "our DFT code", "energy_above_hull_meV_per_atom": 0, "magnetic_order": "ferromagnetic", "kind_of_order_is_decided_in_this_method": false}, "notes_on_the_results": {"notes": ["The remaining notes are on the crystal's structure and ground state.", "The magnetic order is undecided, since the lowest states are too close to rank with confidence."]}, "run_times": {"this_property": ["Our DFT code, r²SCAN+U single point with Bader charges (12 atoms, 8×8×8 k-mesh, spin-polarised): 28 s on 16 vCPUs (Intel Xeon)."]}}